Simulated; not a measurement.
{"film": "amorphous In–Sn oxide (In:Sn = 5:1)", "defect": "one added H", "series": "Added H atoms in amorphous In–Sn oxide (In:Sn = 5:1), from site to site", "method": "Plane-wave PAW DFT in our DFT code, at the one k-point (¼, ¼, ¼) and at the film's own fixed lattice. r²SCAN found the structures, with the middle of a smooth cutoff at 330 eV in the searches and then at 540 eV. HSE06, DD-PBE0 and HISS are single points at those structures, at 510 eV. DD-PBE0 has 1/ε∞ = 0.242 of exact exchange, by the film's calculated ε∞, and HISS is a double range-separated hybrid. An even number of electrons was relaxed without spin, and then tested for a lower magnetic state in r²SCAN, but in the hybrids only at saddles with a narrow gap. \"HSE06, relaxed\" is no single point, but has each structure converged again in HSE06. At each charge DFT relaxed starting structures about the site, and for a full shell that stayed there a learned potential proposed more. The lowest form at the site was taken, which needn't be the lowest in the cell. Where hops were searched, it then settled, step by step, into any lower minimum that it reaches with its electrons kept, either over less than 0.2 eV or, if that minimum is no hop away, by a way no higher than its lowest hop. Values are for the settled form unless they say otherwise. H was searched throughout one sphere, of radius 3.5 Å about an O, so its forms lie at different places. At +1 it's a hydroxyl. At −1 it was searched as H⁻ on metal, and separately as a hydroxyl beside two electrons that metals trap within 4.2 Å of the H, and a level takes the lower of those in each method unless it says otherwise. That second search mostly began by drawing two metals together as the O between them made way, or by making room for a lone pair on any Sn, Sb or Ge. It had no learned potential, hops or settling, so how fast its form arises is unknown, and charge 0 wasn't started from it. A formation energy has the Fermi level at the conduction edge, counts O from ½O₂ and H from ½H₂ at rest, and has Kumagai and Oba's correction for a charge's images. A level (q/q′) is the Fermi level at which those charges tie. Levels are counted from the same method's conduction edge in the perfect cell, with its atoms at rest, so a negative one is in the gap and a positive one in the band. That edge is at Γ, from a 2×2×2 mesh. Electrons that spread over more than a quarter of the atoms are the band's, and give no value. Atoms' shares and charges, lengths and harmonic wavenumbers are r²SCAN's. A free energy adds the ideal gas and three modes for each atom that comes or goes, and no other change in the film's vibrations or edges. To see whether the glass itself had relaxed, each full shell's form was undone, with any missing O put back in the best of up to 25 holes. A form one hop away wasn't, and may include such a gain. It's the end of one of the lowest few hops, and others may end lower. A metal counts as bonded to O and to H within 2.65 and 2.45 Å for In and 2.6 and 2.35 Å for Sn. A bond to O is broken or made if it passes that by 0.15 Å on both sides. Coordinates are in Å from the O, the vacant site, the H or the middle of two H.", "film's_making": "The film is modelled by 6 cubic and periodic cells of 155 atoms, with no surface and no hydrogen of their own. They're fully oxidised (In at +3, Sn at +4), so no cation dopes them, and they have no carriers. A learned potential cooled each from a melt, at 30 K/ps from 1,900 to 700 K, at no pressure. Its cations began mixed at random, and cells so small can't show whether they would separate. 3 more of this film's cells were dropped for beginning to crystallise. r²SCAN relaxed the cells to zero pressure, though a cube keeps a shear stress, mostly of 1 to 2 GPa, and aged them: it put a vacancy (neutral, and +2) or a proton at each O, or a hydride beside each metal atom, relaxed, undid that and relaxed again, and kept forms that were over 0.04 eV lower with no O–O or metal–metal bond. A wider search can still find lower ones. A sputtered or ALD film isn't made so, and its structure may differ.", "known_errors": "A random sample of defects was repeated, across some tens of amorphous oxides of In or Sn with various other cations. At the same structures, 34 r²SCAN levels differed in VASP by 0.03 eV, and 70 formation energies by 0.05 (root mean squares; 2 and 4% of the gap). From each method's conduction edge, 136 levels lay on average 0.53 eV higher in r²SCAN than in the RPA with G₀W₀'s edge, and 0.38 higher in HSE06 (20 and 14% of G₀W₀'s gap). DD-PBE0's and HISS's differed from the RPA's by 2 and 4% of it (root mean squares), though their gaps are 19 and 23% wider. None of those was a one-electron level, or that of a hydroxyl's own search. At 16 sites in ten oxides with other cations than In, Ga and Zn, about 50% more starts were added to r²SCAN's search for a hydroxyl at −1. Fourteen kept their energy within 0.05 eV. One came out 0.09 eV higher, and one 0.74 lower, which lowers its level by about a third of r²SCAN's gap. The following tests are of the same methods in amorphous In–Ga–Zn oxides. At 34 sites r²SCAN's search was repeated with twice the effort and another seed. Of their 60 forms, 49 kept their energy within 0.05 eV. Seven came out lower, by up to 0.4 eV (about 30% of r²SCAN's gap), and four higher, by up to 0.75. Forms in five compositions were relaxed again in cells eight times as large, in r²SCAN at the lower cutoff and with no new search. Some bare vacancies then gave their electrons to the band, and fell by 0.4 to 1.5 eV (30% of r²SCAN's gap or more), so the small cell can hold forms that a film wouldn't. They were all three neutral ones whose filled level lay within 0.3 eV of the conduction edge, three of 13 from there to 0.7, and seven of nine at +1 within 0.6, but none of 13 deeper forms. With electrons kept at the defect, 39 levels moved by 0.05 eV (root mean square; 4% of that gap), and 81 formation energies by 0.06, but 20 others, in which more than five atoms move over 0.5 Å, by 0.18 (15%). Those tests were made before the hydroxyl was searched at −1. With about twice the starts its energy stayed within 0.05 eV at 17 of 24 sites, fell at six, by up to 0.3 eV (about 25% of r²SCAN's gap), and rose at one, by 0.4. A site then also starts from the whole cell's other minima, which lowered about one in eight, by a median of 0.3 eV and up to 1.2. Others may be missed by as much. In cells eight times as large, 20 forms with two electrons trapped beside one H were relaxed again too. Five of the nine whose filled level lay over r²SCAN's conduction edge or within 0.3 eV of it gave them to the band, but none of 11 deeper ones. With their electrons kept, their levels moved by 0.05 eV (root mean square; 3% of r²SCAN's gap). With the hydroxyl, 13 r²SCAN levels differed in VASP by 0.02 eV (2% of the gap), and 11 lay on average 0.57 eV over the RPA's, HSE06's 0.36 over, DD-PBE0's 0.04 under and HISS's 0.06 over (19, 12, 1 and 2% of G₀W₀'s gap). The correction for images puts its whole charge at the H, which by a model of two point charges lowers its level by about 0.02 eV.", "lab_check": "Nothing that this method gives for defects in this film has been checked against measurements. Against six measured amorphous oxides with Sn or Mg, HSE06's gaps were on average 31% too narrow, and HISS's and DD-PBE0's 12 and 15% off (root mean squares). What follows is of the same method in oxides of In, Ga and Zn alone. We found no measured thermodynamic level or formation energy of this defect in an amorphous film, so those and their trends with composition are unchecked. r²SCAN and HSE06 make H a shallow donor in crystalline ZnO, In₂O₃ and β-Ga₂O₃, as H or muonium is observed to be, while DD-PBE0 and HISS put its (+1/−1) level 0.3 eV under β-Ga₂O₃'s conduction edge. In dense amorphous InGaZnO₄ each method makes the lowest H⁺ stabler than the lowest H⁻ up to the conduction edge, in all eight cells, and in HSE06 no neutral atom was stable at any of 58 sites, as measured carriers and muons imply. A hydroxyl beside two trapped electrons, which was searched after that check, is stabler than the cell's lowest H⁺ at the edge in one of them in DD-PBE0 and HISS, and in none in r²SCAN or HSE06. With no bar set, H⁻'s filled level there (at the 50 or so sites where it stood out from the valence band) was on average 27% shallower in HSE06 than a measured state that grows with H but may be OH's, and 3 to 6% deeper in HISS and DD-PBE0. Five of hydrogen's harmonic wavenumbers in crystalline ZnO and In₂O₃ were 5.3% from measured ones in r²SCAN (root mean square, with the stretches' anharmonicity taken out), which just misses our bar of 5%. HSE06's gap of amorphous InGaZnO₄ is 21% under measured ones, and DD-PBE0's and HISS's are 8 to 9% over.", "cell": {"atoms": "In50 Sn10 O95", "side_Å": 12.69, "film's_density_g/cm³": 6.92}, "site": "cell 3, site 96, an O that was chosen at random, apart from its cell's others", "cell's_gap_eV": {"r²SCAN": 0.88, "HSE06": 1.86, "DD-PBE0": 2.47, "HISS": 2.81, "HSE06, relaxed": 1.95}, "calculated_static_permittivity_in_the_correction": 17.0, "charges": [{"charge": "+1", "starting_structures": "56, of which 15 went to another place or bonding", "hydrogen_is": "a hydroxyl", "hydrogen": [{"nearest_O_Å": 0.989, "next_O_Å": 1.64, "between_those_O_Å": 2.62, "nearest_O's_metals": "Sn at 2.14 Å (6 O), In at 2.23 Å (5 O), In at 2.59 Å (6 O)", "Bader_charge_e": 0.59}], "from_the_chosen_site_Å": 2.72, "film's_change": {"furthest_move": "In by 0.19 Å"}, "atoms_within_3.5_Å_xyz": "H 0.00 0.00 0.00; O 0.75 -0.65 0.04; O -1.36 0.90 0.18; In -2.13 -1.00 0.73; Sn 1.10 -0.66 2.16; In -0.69 1.68 -1.77; In 2.65 0.33 -0.58; O 1.03 1.35 2.16; O -0.83 -1.15 2.45; O 1.52 1.61 -1.90; O -1.50 -2.47 -0.56; In -0.60 2.57 1.55; In 0.65 -2.96 -1.13; O 3.01 -0.63 1.37; O -0.31 3.34 -0.47; O -1.96 0.31 -2.86", "H's_wavenumbers_cm⁻¹": [3175, 1165, 973], "formation_energy_eV": {"r²SCAN": -1.33, "HSE06": -1.28, "DD-PBE0": -1.0, "HISS": -0.97, "HSE06, relaxed": -1.23}, "of_which_the_images'_correction_in_r²SCAN_eV": 0.09, "a_lower_form_one_hop_away": {"hop": "the proton moves to another O", "barrier_in_r²SCAN_eV": 0.5, "formation_energy_eV": {"r²SCAN": -1.74, "HSE06": -1.66, "DD-PBE0": -1.38, "HISS": -1.32, "HSE06, relaxed": -1.6}}}, {"charge": "0", "searched_without": "any start from the hydroxyl beside trapped electrons, which with one electron may be a form too, and the lowest", "starting_structures": "2, of which 2 gave electrons to the conduction band", "no_form": "r²SCAN found none here, and the hybrids weren't tried."}, {"charge": "−1", "searched_as": "H⁻ on metal", "starting_structures": "45, of which 5 went to another place or bonding and 22 gave electrons to the conduction band", "hydrogen_is": "H on metal", "hydrogen": [{"nearest_O_Å": 2.382, "its_metals": "In at 1.78 Å (4 O), In at 1.98 Å (5 O)", "Bader_charge_e": -0.41}], "from_the_chosen_site_Å": 2.77, "film's_change": {"furthest_move": "O by 0.88 Å", "move_over_0.5_Å": "4 O and 1 In", "bonds_broken": "4 In–O", "bonds_made": "3 In–O and 1 Sn–O"}, "atoms_within_3.5_Å_xyz": "H 0.00 0.00 0.00; In 0.49 -0.89 1.45; In 1.62 1.00 -0.53; O -1.80 -0.73 1.38; O -1.79 0.96 -1.37; O 2.05 -1.11 -0.91; O 0.40 2.59 -0.04; O 2.21 0.57 1.58; In -2.47 -0.95 -0.87; O 0.84 0.70 -2.61; In -1.70 2.40 0.07; O -1.00 -1.82 -2.19; Sn 0.90 -1.33 -2.71; O 1.12 -2.81 1.59; O 0.28 -0.31 3.42", "H's_wavenumbers_cm⁻¹": [1589, 1188, 588], "highest_filled_Kohn–Sham_level_with_over_8%_on_H,_where_near_or_over_the_valence_edge_eV": {"r²SCAN": -0.68, "HSE06": -1.5, "DD-PBE0": -2.11, "HISS": -2.33, "HSE06, relaxed": -1.56}, "formation_energy_eV": {"r²SCAN": 2.2, "HSE06": 2.04, "DD-PBE0": 1.77, "HISS": 1.58, "HSE06, relaxed": 2.01}, "of_which_the_images'_correction_in_r²SCAN_eV": 0.09, "a_lower_form_one_hop_away": {"hop": "H moves among the metals", "barrier_in_r²SCAN_eV": 0.39, "formation_energy_eV": {"r²SCAN": 2.08, "HSE06": 2.01, "DD-PBE0": 1.73, "HISS": 1.61, "HSE06, relaxed": 1.97}}, "to_add_for_a_free_energy_eV": {"for its H, against 0.05 bar of H₂": {"100 °C": 0.32}}}, {"charge": "−1", "searched_as": "a hydroxyl beside two trapped electrons", "starting_structures": "100, of which 85 gave electrons to the conduction band, 1 trapped their charge elsewhere in the film and 1 went to another place or bonding", "hydrogen_is": "a hydroxyl", "hydrogen": [{"nearest_O_Å": 1.008, "next_O_Å": 1.48, "between_those_O_Å": 2.48, "nearest_O's_metals": "In at 2.06 Å (5 O), In at 2.08 Å (6 O)", "Bader_charge_e": 0.63}], "trapped_electrons": {"of_the_highest_filled_level": "Sn with 5 O has 18% (and gains 0.72 e), In with 5 O has 14% (and gains 0.43 e)", "closest_of_those_metals": "Sn–In at 2.93 Å, against 3.48 in the perfect film"}, "from_the_chosen_site_Å": 3.39, "film's_change": {"furthest_move": "O by 2.22 Å", "move_over_0.5_Å": "3 O", "bonds_broken": "4 In–O and 2 Sn–O", "bonds_made": "3 In–O and 1 Sn–O"}, "atoms_within_3.5_Å_xyz": "H 0.00 0.00 0.00; O 0.35 0.70 -0.63; O -0.29 -1.04 1.02; In 2.32 0.98 -0.09; In -1.23 2.01 -0.97; O -1.99 1.27 1.03; In 0.27 -2.60 -0.41; O -0.46 -1.70 -2.14; Sn 0.49 -0.31 2.79; In -2.42 -0.82 1.34; O 2.13 -2.02 0.01; O 2.38 -0.15 1.92; O 0.45 1.71 2.86; O -2.48 0.70 -2.19", "H's_wavenumbers_cm⁻¹": [2801, 1297, 1010], "trapped_electrons'_Kohn–Sham_level_eV": {"r²SCAN": -0.22, "HSE06": -0.75, "DD-PBE0": -1.35, "HISS": -1.31, "HSE06, relaxed": -0.85}, "formation_energy_eV": {"r²SCAN": 1.89, "HSE06": 1.71, "DD-PBE0": 1.43, "HISS": 1.5, "HSE06, relaxed": 1.68}, "of_which_the_images'_correction_in_r²SCAN_eV": 0.05, "to_add_for_a_free_energy_eV": {"for its H, against 0.05 bar of H₂": {"100 °C": 0.43}}, "relaxed_at_+1,_in_r²SCAN_at_the_lower_cutoff": {"over_the_form_given_at_+1_eV": 2.4, "film's_furthest_atom_from_its_first_place_Å": 1.83}}], "level_(+1/−1)_from_the_conduction_edge_eV": {"r²SCAN": 1.61, "HSE06": 1.49, "DD-PBE0": 1.22, "HISS": 1.23, "HSE06, relaxed": 1.45}, "that_level_with_each_form_at_−1_eV": {"searched as H⁻ on metal": {"r²SCAN": 1.77, "HSE06": 1.66, "DD-PBE0": 1.38, "HISS": 1.28, "HSE06, relaxed": 1.62}, "searched as a hydroxyl beside two trapped electrons": {"r²SCAN": 1.61, "HSE06": 1.49, "DD-PBE0": 1.22, "HISS": 1.23, "HSE06, relaxed": 1.45}}, "that_level_with_the_lower_forms_one_hop_away_eV": {"r²SCAN": 1.81, "HSE06": 1.68, "DD-PBE0": 1.41, "HISS": 1.41, "HSE06, relaxed": 1.64}, "stable_charge_at_the_conduction_edge,_before_any_hop": {"r²SCAN": "+1", "HSE06": "+1", "DD-PBE0": "+1", "HISS": "+1", "HSE06, relaxed": "+1"}, "those_methods_agree_on_it": true, "notes": ["In the first form at −1, the film doesn't go back once the defect is undone, but in r²SCAN stays 0.12 eV over where it began.", "In the second form at −1, in r²SCAN, the highest filled level lies over the conduction edge or within 0.3 eV of it, so in a larger cell the band may take its electrons.", "In the second form at −1, the film doesn't go back once the defect is undone, but in r²SCAN stays 0.12 eV over where it began."], "note_on_the_runs": "A run of rough relaxations has up to four, with the time of all and the steps of the longest.", "run_times": ["rough r²SCAN relaxations of a search, in our DFT code, 60 runs (155 to 156 atoms): 68 to 2,200 s each on 4 vCPUs (AMD EPYC, AMD EPYC 9755, Intel Xeon).", "relaxations with a learned potential, and not DFT, 2 runs (156 atoms): 7 s each on one shared H100.", "r²SCAN relaxation and single point, in our DFT code, 6 runs (155 to 156 atoms): 161 to 301 s each on 8 vCPUs (AMD EPYC, AMD EPYC 9755).", "single points in HSE06, DD-PBE0, HISS, with the search for lower states, in our DFT code, 4 runs (155 to 156 atoms): 35 to 41 s each on one H100.", "HSE06 relaxation and single point, in our DFT code, 4 runs (155 to 156 atoms): 20 to 36 s each on one H100.", "r²SCAN force constants by finite differences, in our DFT code, 3 runs (156 atoms): 224 to 454 s each on 8 vCPUs (AMD EPYC 9755).", "the molecule H₂ in each method, in our DFT code (2 atoms): 97 s on 8 vCPUs (AMD EPYC).", "single points in r²SCAN, HSE06, DD-PBE0, HISS, with the search for lower states, in our DFT code (155 atoms): 120 s on one H100.", "single points in HSE06, with the search for lower states, in our DFT code (155 atoms): 1,050 s on 32 vCPUs (AMD EPYC 9755)."]}